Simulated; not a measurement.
{"step": "PFO* → PF* + O*", "face": "Rh(100)", "about": "Part of a network of reactions for the thermal atomic layer deposition of Rh on itself. The slab was cut from the crystal at rev-vdW-DF2's lattice (a = 3.811 Å), and is 7.6 Å thick, with its lowest 60% of atoms held. In rev-vdW-DF2 its surface energy is 14% above that of the lowest face that was tried, (111). In rev-vdW-DF2's tests of this slab with Cl, CO and an adatom, a finer k-mesh than the energies' moved an energy of adsorption by up to 0.01 eV (0.6%), a wider cell (where the site was the same) by 0.007 eV (0.4%), and more held layers by 0.02 eV (1.1%), where the percentages are of those energies' mean size.", "method": "Plane-wave PAW DFT in our DFT code. rev-vdW-DF2 made the structures and vibrations, from starts that learned potentials proposed, and r²SCAN+rVV10, optB88-vdW and RPBE are single points on those structures. optB88-vdW is close kin to rev-vdW-DF2, so their agreement shows little, and RPBE has no dispersion, so it binds large fragments too weakly. A star marks what is adsorbed. Each fragment is alone in its cell on a clean face, where a film that grows is crowded and rough. Energies are electronic, with no zero-point energy unless they say so. The slab is Rh80, with its lowest 48 atoms held, in a cell of 1.16 nm² by 25 Å, with a dipole correction. Its k-mesh is 2×2 shifted for structures and 3×3 for energies, which are extrapolated from a Gaussian smearing of 0.2 eV. Each energy had a search for lower electronic states. rev-vdW-DF2's also tested for a magnet, and the other methods have spin only where it found one. Wavenumbers are with the slab held still, so by the reduced mass the stretch of a bond to one of its atoms is too low, by up to about half where that atom is much the lighter. Reactants and products are each at their lowest found, and apart, from runs that aren't among those timed here. Atoms count as bonded within 1.22 times the sum of their covalent radii plus 0.1 Å, and hollows of different stacking aren't told apart.", "search": "The learned potential PET-MAD began 18 scans and 40 guesses with the bonds half made, and refined the lowest, which it also tried at 24 other places. Another learned potential climbed from 32 copies of the lowest tops. DFT tried 2 of the lowest paths, and a lower one may exist. Moves between sites and conformers are taken to be faster than the step. One calculator jumped between all these structures, which is the likely cause of any warning on its trajectory's energy.", "known_errors": ["Against 15 barriers of small molecules on Ru, Rh, Ir and NiAl, derived from measurements (three are those of functionals that match molecular beams, one of them RPBE), the mean absolute error was 0.41 eV (46% of the mean size) in rev-vdW-DF2, 0.50 (55%) in r²SCAN+rVV10, 0.35 (39%) in optB88-vdW and 0.16 (18%) in RPBE. On average rev-vdW-DF2 put the 7 from the gas 0.56 eV (77%) too low, the 5 splittings on the surface 0.29 eV (31%) too low and the 3 recombinations 0.28 eV (22%) too high. In rev-vdW-DF2, 29 differences between them of over 0.2 eV (0.87 on average) were 58% off, and 86% had the right sign. So rev-vdW-DF2 missed our pass mark (0.2 eV and 25%, with differences under 50% off and 85% right in sign). RPBE met it. Trends between faces are barely tested. No measured case had a halogen, a precursor or a large ligand, or was on Mo or a silicide.", "A random 162 steps were searched again on PET-MAD alone, about three times as hard and from another seed. In rev-vdW-DF2 its top was over 0.1 eV lower (about 14% of a typical barrier) in 24, and that much higher in 11. Only 10 of the lower ones were converged saddles that lead to the products, and those were at most 0.5 eV lower.", "As a test of the program alone, VASP made r²SCAN+rVV10 single points on the same structures for 1099 steps of smaller fragments without spin. Its barriers differed from our DFT code's by a mean 0.004 eV (0.6% of their mean size), and by at most 0.03."], "outcome": "The top is a saddle that was converged on DFT's forces, with a negative curvature along its mode. DFT relaxations from its two sides gave the structures before and after it. Those could stop at 0.05 eV/Å, so either may be a shelf and no true minimum.", "top_above_the_reactants_eV": {"rev-vdW-DF2": 1.14, "r²SCAN+rVV10": 1.22, "optB88-vdW": 1.2, "RPBE": 1.17, "range": "0.08 eV, 7% of their mean size (0.08 eV without RPBE)"}, "reaction_energy_eV": {"rev-vdW-DF2": -0.36, "r²SCAN+rVV10": -0.4, "optB88-vdW": -0.28, "RPBE": -0.28, "range": "0.12 eV, 36% of their mean size (0.12 eV without RPBE)", "signs": "agree"}, "rates": {"about": "By transition-state theory, at kT/h over the highest in free energy of the top and the two sides, with no tunnelling, diffusion or count of equivalent paths. Where two fragments meet, a constant is per site, and is to be multiplied by both coverages. The adsorbate's atoms vibrate harmonically on a rigid slab, with imaginary modes and those under 50 cm⁻¹ raised to that, which understates the entropy of what is loosely bound.", "°C": [200, 300, 400], "forward": {"rev-vdW-DF2_zero_point_change_to_the_top_eV": -0.04, "rev-vdW-DF2_prefactor_over_the_top_at_300_°C_per_s": "5.3e+12", "log10_rate_constant_per_s": {"rev-vdW-DF2": [1.0, 3.1, 4.6], "r²SCAN+rVV10": [0.2, 2.4, 4.0], "optB88-vdW": [0.3, 2.5, 4.0], "RPBE": [0.6, 2.8, 4.3], "range": [0.8, 0.7, 0.6], "range_without_RPBE": [0.8, 0.7, 0.6]}}, "backward": {"rev-vdW-DF2_zero_point_change_to_the_top_eV": 0.0, "rev-vdW-DF2_prefactor_over_the_top_at_300_°C_per_s": "2.6e+12", "log10_rate_constant_per_s": {"rev-vdW-DF2": [-3.5, -0.7, 1.2], "r²SCAN+rVV10": [-4.8, -1.8, 0.3], "optB88-vdW": [-3.5, -0.7, 1.3], "RPBE": [-3.0, -0.3, 1.6], "range": [1.8, 1.5, 1.3], "range_without_RPBE": [1.3, 1.1, 1.0]}}}, "in_rev-vdW-DF2": {"apart": {"PFO*": "O to 2 Rh; P to 4 Rh", "PF*": "P to 4 Rh", "O*": "O to 4 Rh"}, "along_the_path": {"before": {"eV_against_the_top_on_the_structures_mesh": -1.11, "parting_O1–P2_Å": 1.6, "bonded": "O to 2 Rh; P to 4 Rh"}, "top": {"eV_against_the_top_on_the_structures_mesh": 0.0, "parting_O1–P2_Å": 2.09, "bonded": "O to 2 Rh; P to 4 Rh"}, "after": {"eV_against_the_top_on_the_structures_mesh": -1.13, "parting_O1–P2_Å": 3.29, "bonded": "O to 2 Rh; P to 4 Rh"}}, "at_the_top": {"bonds_to_the_slab_Å": {"O1–Rh(s)": [2.05, 2.05], "P2–Rh(s)": [2.28, 2.28, 2.34, 2.34]}, "own_bonds_Å": {"O1–P2": 2.09, "P2–F3": 1.59}, "bader_charge_e": -0.48, "bader_charges_e": {"O1": -0.79, "P2": 1.09, "F3": -0.78}, "work_function_eV": {"clean": 5.37, "with_it": 5.62}, "d_band_centre_of_the_bonded_atoms_when_clean_eV": -1.69, "largest_move_of_a_slab_atom_Å": 0.16, "wavenumbers_cm-1": "338i 119 167 219 275 276 332 465 799", "structure_Å": "O1 0.00 0.00 1.45; P2 2.08 0.00 1.31; F3 2.18 0.00 2.89; Rh(s) 0.64 -1.42 0.13; Rh(s) 0.64 1.42 0.13; Rh(s) 3.42 -1.38 0.07; Rh(s) 3.42 1.38 0.07"}}, "run_times": ["a search for a fragment's poses with the learned potential PET-MAD (83 atoms): 439 s on 16 vCPUs (AMD EPYC).", "a search for a step's saddles with the learned potential PET-MAD (83 atoms): 998 s on 16 vCPUs (AMD EPYC).", "rev-vdW-DF2 search for a saddle and its ends in our DFT code, with the learned potential PET-MAD choosing the steps (83 atoms): 817 s on 16 vCPUs (AMD EPYC).", "rev-vdW-DF2 relaxation of a slab in our DFT code (80 atoms): 67 s on 16 vCPUs (Intel Xeon).", "rev-vdW-DF2 single point on a slab in our DFT code, with a search for lower electronic states, 3 runs (80 to 83 atoms): 36 to 1,365 s each on 16 vCPUs (AMD EPYC, Intel Xeon).", "r²SCAN+rVV10 single point on a slab in our DFT code, with a search for lower electronic states, 2 runs (80 to 83 atoms): 157 to 188 s each on 16 vCPUs (AMD EPYC).", "optB88-vdW single point on a slab in our DFT code, with a search for lower electronic states, 2 runs (80 to 83 atoms): 112 to 129 s each on 16 vCPUs (Intel Xeon).", "RPBE single point on a slab in our DFT code, with a search for lower electronic states, 2 runs (80 to 83 atoms): 52 to 153 s each on 16 vCPUs (AMD EPYC, Intel Xeon).", "searches for saddles and their ends with a learned potential, and not DFT (83 atoms): 7 s on one shared H100.", "rev-vdW-DF2 force constants of an adsorbate by finite differences in our DFT code (83 atoms): 378 s on 16 vCPUs (AMD EPYC)."]}